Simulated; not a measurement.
{"formula": "Cs2NbTeS2", "space_group": "C2/m", "property": "electric field gradients and quadrupole couplings", "method": {"name": "r²SCAN+rVV10", "program": "dft", "known_error": "In our tests on 74 crystals, 83 quadrupole couplings of various elements lay typically 10% from the measured ones, and within 25% four times in five, though small ones can be far off."}, "notes": ["The gradients are for atoms at rest. Vzz is the tensor's principal value of largest size. A coupling is the size of eQVzz/h, for the isotope's tabulated quadrupole moment Q (Stone, IAEA, INDC(NDS)-0833, 2021). A site's number counts its element's sites in the structure's order.", "Spin–orbit coupling is left out, which can move the gradients at and beside Te. In our tests it moved some heavy elements' by next to nothing, and Bi's in Bi₂Se₃ by over half.", "The remaining notes are on the crystal's structure and ground state.", "Without spin–orbit coupling, a narrow gap in r²SCAN+rVV10 of a compound of Sb, Te, Hg or Tl can be too wide as well as too narrow."], "values": {"sites": {"Cs1": {"Vzz_1e21_V_per_m2": 5.28, "asymmetry": 0.5, "isotope": "133Cs", "quadrupole_coupling_size_MHz": 0.438, "highest_NQR_line_MHz": 0.091}, "Cs2": {"Vzz_1e21_V_per_m2": -1.91, "asymmetry": 0.04, "isotope": "133Cs", "quadrupole_coupling_size_MHz": 0.158, "highest_NQR_line_MHz": 0.034}, "Nb": {"Vzz_1e21_V_per_m2": -9.64, "asymmetry": 0.77, "Vzz_axis": "at 53° to its shortest bond (to S)", "isotope": "93Nb", "quadrupole_coupling_size_MHz": 74.6, "highest_NQR_line_MHz": 11.8}, "Te": {"Vzz_1e21_V_per_m2": -5.68, "asymmetry": 0.37}, "S1": {"Vzz_1e21_V_per_m2": -1.91, "asymmetry": 0.39, "isotope": "33S", "quadrupole_coupling_size_MHz": 3.2, "highest_NQR_line_MHz": 1.64}, "S2": {"Vzz_1e21_V_per_m2": 2.31, "asymmetry": 0.76, "isotope": "33S", "quadrupole_coupling_size_MHz": 3.88, "highest_NQR_line_MHz": 2.12}}}, "structure": {"cell": {"a": 14.492, "b": 7.524, "c": 10.56, "beta": 126.84}, "sites": [["Cs", "4i", 0.0682, 0, 0.3503], ["Cs", "4i", 0.2661, 0, 0.1536], ["Nb", "4i", 0.3958, 0, 0.8395], ["Te", "4i", 0.399, 0, 0.5928], ["S", "4g", 0, 0.2491, 0], ["S", "4i", 0.217, 0, 0.7797]], "relaxed_in": "r²SCAN+rVV10", "starting_structure": "a calculated one from the Open Quantum Materials Database"}, "ground_state": {"method": "r²SCAN+rVV10", "program": "dft", "energy_above_hull_meV_per_atom": 57, "magnetic_order": "none"}, "notes_on_the_results": {"notes": ["By Löwdin's projections, Nb's d orbitals hold 3.99 electrons, and dxy + dx²−y² − (dxz + dyz)/2 − dz² is −0.28, with z along the axis of Vzz. These counts move charge from anions to cations, so they compare only between sites with like neighbours, and to about 0.03 electron. A positive imbalance makes Vzz more positive, but uneven p orbitals, which aren't counted, often outweigh it."]}, "run_times": {"this_property": ["r²SCAN+rVV10 single point with electric field gradients (12 atoms, 96 k-points): 17 s on 16 vCPUs (Intel Xeon).", "r²SCAN+rVV10 single point (12 atoms, 96 k-points): 16 s on 16 vCPUs (Intel Xeon).", "Together these used 8.8 vCPU-minutes."]}}